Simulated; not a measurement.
{"formula": "LiAcPuTe3", "space_group": "P2_1/m", "property": "relaxed structure and formation energy", "method": {"name": "r²SCAN+rVV10", "program": "dft", "known_error": "On compounds of Pa to Cm in our tests, with or without rVV10, it missed over 50 measured formation enthalpies by 0.07 to 0.08 eV per atom and 147 volumes by 2.2% on average."}, "notes": ["A learned potential took the relaxation's first steps, and DFT finished it. No distortion of lower symmetry was looked for, except any that an order of spins or orbitals brings, so the crystal may be unstable against one.", "The values with spin–orbit coupling rest on a further run, with no atom moved and the spins started along c. All the others leave it out. With Pa to Cm we haven't tested the coupling's effect on the formation energy against measurement, and it can differ much between functionals and between programs.", "The hull is built from a list of measured and predicted phases of these elements, in the same method. Most of those were relaxed by a learned potential and then loosely by DFT, which in a few left the potential's cell as it was.", "In our tests the cohesive energies of Th to Cm missed by up to 1 eV per atom.", "The density takes Pu's mass number as 244.", "A label such as Te1 counts that element's sites, in the structure's order.", "The formation energy is relative to bcc Li, fcc Ac, distorted δ-Pu (not its usual form, antiferromagnetic in r²SCAN+rVV10, unlike the real metal) and trigonal Te.", "Our list of phases has no other structure of this formula, so none was compared.", "A partly filled 5f shell has several states in r²SCAN, and a calculation can end in one that is up to 0.1 eV per atom above the lowest, with another gap and another ranking of the magnetic orders.", "The moments on plutonium are the spins alone, without the orbital moment, which opposes the spin and is usually as large or larger. The real moments on plutonium, and their order, may be quite different, or they may vanish. With five 5f electrons plutonium's real moment is about 1 μB at most, and with six it is zero, so a larger spin here doesn't mean a larger real moment.", "Actinium and plutonium have no stable isotopes, so this crystal is radioactive.", "Its gap is called direct or indirect in the zone of the magnetic cell, which is twice as large as the crystal's primitive cell and folds its bands.", "With spin–orbit coupling a gap in r²SCAN+rVV10 is usually too narrow, so it needn't be nearer the real one than the gap without.", "r²SCAN+rVV10 can choose the wrong magnetic order, or give one to a crystal that really has none."], "caution": "Some of these results are doubtful; see the notes after them.", "values": {"formation_energy_eV_per_atom": -1.534, "energy_above_hull_meV_per_atom": 43, "cohesive_energy_eV_per_atom": 4.31, "band_gap_eV": 0.32, "gap_is_direct": false, "least_direct_gap_eV": 0.33, "density_g_per_cm3": 7.25, "volume_Å3_per_atom": 32.84, "magnetic_order": "antiferromagnetic", "kind_of_order_is_decided_in_this_method": true, "net_moment_μB_per_formula_unit": 0.0, "formation_energy_with_spin_orbit_eV_per_atom": -1.486, "band_gap_with_spin_orbit_eV": 0.0, "dimensions_of_bonding": 3, "is_polar": false, "nearest_neighbours_Å": {"Li–Te": 2.75, "Pu–Te": 3.15, "Ac–Te": 3.33}, "neighbours": {"Li": "4 Te (1 at 2.75, 2 at 2.76 and 1 at 2.78 Å) [LiTe₄ tetrahedron, angles 96 to 113°]", "Ac": "7 Te at 3.33 to 3.46 Å", "Pu": "6 Te at 3.15 to 3.23 Å [PuTe₆ octahedron]", "Te1": "1 Li at 2.75 Å, 2 Pu at 3.18 Å and 3 Ac (2 at 3.40 and 1 at 3.46 Å)", "Te2": "3 Pu (2 at 3.15 and 1 at 3.20 Å) and 2 Ac at 3.33 Å", "Te3": "3 Li (2 at 2.76 and 1 at 2.78 Å), 1 Pu at 3.23 Å and 2 Ac at 3.43 Å"}, "shortest_distances_of_other_pairs_Å": {"Li–Li": 3.05, "Li–Pu": 3.69, "Li–Ac": 3.81}, "lowest_mixture_of_other_formulas": [{"formula": "Ac2Te3", "space_group": "Pnma", "share_of_atoms": 0.417, "formation_energy_eV_per_atom": -1.921, "structure_is_by_analogy": true}, {"formula": "PuTe", "space_group": "Fm-3m", "share_of_atoms": 0.333, "formation_energy_eV_per_atom": -1.446, "structure_is_from": "the Materials Project"}, {"formula": "Li2Te", "space_group": "Fm-3m", "share_of_atoms": 0.25, "formation_energy_eV_per_atom": -1.178, "structure_is_from": "the Materials Project"}], "energy_above_that_mixture_meV_per_atom": 43}, "structure": {"cell": {"a": 9.253, "b": 4.46, "c": 9.825, "beta": 103.56}, "sites": [["Li", "2e", 0.0882, 0.25, 0.0878], ["Ac", "2e", 0.1848, 0.25, 0.7319], ["Pu", "2e", 0.667, 0.25, 0.6598], ["Te", "2e", 0.0969, 0.25, 0.3697], ["Te", "2e", 0.5688, 0.25, 0.3251], ["Te", "2e", 0.7802, 0.25, 0.9966]], "relaxed_in": "r²SCAN+rVV10", "before_relaxation": {"source": "a calculated one from the Alexandria database", "space_group": "P2_1/m", "cell": {"a": 9.221, "b": 4.472, "c": 9.834, "beta": 103.74}, "sites": [["Li", "2e", 0.0882, 0.25, 0.0872], ["Ac", "2e", 0.1871, 0.25, 0.7338], ["Pu", "2e", 0.668, 0.25, 0.6575], ["Te", "2e", 0.0967, 0.25, 0.3706], ["Te", "2e", 0.5657, 0.25, 0.3263], ["Te", "2e", 0.7766, 0.25, 0.9951]]}}, "notes_on_the_results": {"notes": ["Through its 4 Te, Li shares edges with 2 Li, 3 Ac and 2 Pu, and corners with 2 Li (Li–Te–Li 108°), 3 Ac and 1 Pu. Through its 7 Te, Ac shares faces with 2 Ac, edges with 3 Li, 2 Ac and 4 Pu, and corners with 3 Li and 6 Pu. Through its 6 Te, Pu shares edges with 2 Li, 4 Ac and 4 Pu, and corners with 1 Li and 6 Ac.", "With spin–orbit coupling any gap is at most 0.02 eV.", "In r²SCAN+rVV10, a gap as narrow as this crystal's is often half the real one, or less."]}, "run_times": {"relaxation_and_ground_state": ["The learned potential PET-OMat, first guess at the structure, which DFT may not use (12 atoms): 7 s on 4 vCPUs (AMD EPYC).", "r²SCAN+rVV10 single point (12 atoms, 30 k-points, spin-polarised): 4.4 min on 4 vCPUs (Intel Xeon).", "r²SCAN+rVV10 single point, 14 runs (spin-polarised): from 29 s (12 atoms, 80 k-points, light settings) to 9.0 min (24 atoms, 140 k-points) on 16 vCPUs, summing to 37 min.", "r²SCAN+rVV10 relaxation (12 atoms, 100 k-points, spin-polarised, 8 steps): 7.3 min on 16 vCPUs (Intel Xeon).", "r²SCAN+rVV10 single point with band energies, 5 runs (24 atoms, spin-polarised): from 3.4 min (20 k-points, bands at 16 k-points) to 14 min (140 k-points, bands at 46 k-points) on 16 vCPUs (Intel Xeon), summing to 50 min.", "r²SCAN+rVV10+SOC single point with band energies (24 atoms, 20 k-points, bands at 16 k-points): 21 min on 32 vCPUs (Intel Xeon).", "Together these used 37 vCPU-hours."]}}